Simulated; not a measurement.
{"title": "On fluorinated monoclinic ZrO₂(-111), with 18.0 F per nm², one Zr atom takes 2 acnac in exchange for the surface's halide", "sort": "ligand exchange", "process": "A model of a step in thermal atomic layer etching. Materials and reagents are varied systematically, so this pair needn't be a known or workable etch.", "surface": "fluorinated monoclinic ZrO₂(-111), with 18.0 F per nm². The reacting atom is one of the top Zr atoms, chosen for its bonds to F. As prepared it has 5 F and 3 O as neighbours, of which 1 F is terminal. But the starting surface here is a rebuilt form that a search found, 0.85 eV below the prepared one in r²SCAN+rVV10, in which the Zr atom has already come out onto the surface, 6.4 Å from its site, and has 6 F as neighbours. An O and an F have also traded sites 8 Å from that atom, which gives 0.2 eV of that gain.", "notation": "Each energy is that of its equation's right side less the left, so it's negative where energy is released. What isn't in square brackets is a gas. acnac is 4-iminopent-2-en-2-olate.", "series": [{"series": "On fluorides and fluorinated surfaces, a metal atom takes 2 acnac in exchange for the surface's halide", "what_changes": "the surface", "here": "fluorinated monoclinic ZrO₂(-111), with 18.0 F per nm²"}, {"series": "On fluorinated monoclinic ZrO₂(-111), with 18.0 F per nm², one Zr atom takes 2 of an anionic ligand in exchange for the surface's halide", "what_changes": "the ligand", "here": "acnac"}, {"series": "On fluorinated monoclinic ZrO₂(-111), with 18.0 F per nm², one Zr atom takes one acnac after another", "what_changes": "their number", "here": 2}], "method": {"slab": "The slab was cut from the bulk crystal, with 3 trilayers, of which the lowest is held. Some of the top layer's O were each exchanged for two F, at places that were sought with the learned potential PET-MAD and ranked in r²SCAN+rVV10. That layer is an oxyfluoride, with about a quarter of the F below the surface. Its back has the same ending, which is held too. For this record DFT relaxed all but the 48 held atoms of the slab's 132 (Zr₃₆O₄₈F₄₈), in a periodic cell of 11.97 by 12.18 Å at 114° (1.33 nm²) that is 30 Å high.", "dft": "Plane-wave PAW DFT in our DFT code, with a cutoff of 570 eV (around which the plane waves fade out), the Γ point alone, Gaussian smearing of 0.02 eV and a dipole correction. Each gas is one molecule in a box, at the same cutoff. Structures were converged on r²SCAN+rVV10's own forces, to 0.03 eV/Å unless a doubt says otherwise, by our optimiser, in which a learned potential only chooses the next point. Each energy is then a single point with a search for lower electronic states, magnetic ones included. The values in HSE06-D3(BJ), rev-vdW-DF2, RPBE and ωB97M-V are such single points on r²SCAN+rVV10's structures, and not those methods' own minima or saddles. RPBE has no dispersion term, so can put a state that dispersion binds, as it does a large adsorbed molecule, far too high.", "search": "Each changed surface was searched with the potential PET-MAD-S 1.6, learned from r²SCAN without spin, with D3(BJ) added, in 432 to 768 relaxations from random starts, short hot dynamics, ligands placed anew and hops of anions. Only forms in which every ligand is whole and bonded to the reacting atom, and no other metal atom has moved by over 1.6 Å, were counted. Those counts include a deeper search, from new starts and with more moves of anions, for the starting surface, the surface with 1 acnac on its Zr atom and 1 F fewer, the surface with 2 acnac on its Zr atom and 2 F fewer and the surface without its Zr atom and 4 F. The prepared surface stays the start unless DFT puts another form over 0.1 eV lower. A further search began from a form of the state before that DFT had relaxed. The vacancy was also searched without the limit on moves, which found nothing over 0.1 eV below the given form. More starts were then made from these states' forms and their relatives' (with other ligands, or more or fewer, on this slab or a like one), and most were first relaxed and ranked with a second learned potential. Such a start led DFT to the given form of [the starting surface], [the surface with 1 acnac on its Zr atom and 1 F fewer], [the surface with 2 acnac on its Zr atom and 2 F fewer] and [the surface without its Zr atom and 4 F]. This record's counts and times leave out that ranking, and the starts that weren't kept. Molecules' shapes and spins were searched with the learned potential OrbMol-v2. DFT relaxed the lowest one or few of each, and its own lowest is given. A lower form may exist."}, "known_errors": ["This sort missed our check against the temperatures at which chlorosilanes and TiCl₄ begin to etch fluoride powders, which tests only an order. Over 17 cases, the energy of an atom's whole removal from one flat face in r²SCAN+rVV10 put 28 of 38 like pairs (74%) in the measured order, where the mark was 75% and chance gives 50%. Those cases rest on seven slabs, and no other ligand or sort of surface was tested.", "A search with twice the effort and another seed led DFT to a form of one of the changed surfaces over 0.1 eV lower in 11 of 46 repeated cases (by up to 1.33 eV). Those repeats were made without any deeper search. On halides, slabs with 1.5 to 2.1 times the atoms changed 12 cases' energies by 0.076 eV on average (2.1% of their mean size), and by at most 0.22. VASP, on the same structures and where it found the same total moments, changed 26 cases' energies by 0.035 eV on average (1.3% of their mean size), and by at most 0.18. A finer k-mesh changed 24 cases' energies by 0.007 eV on average (0.2% of their mean size), and by at most 0.08.", "With two or more ligands on the atom, one search alone can miss a far lower form. ", "Molecules and crystals passed our check of the changes between like cases, against measured or tabulated enthalpies, which include the vibrations that these energies lack. r²SCAN+rVV10's mean errors, with their shares of the enthalpies' mean size, were 0.17 eV (5%) for 19 sublimations of halides, 0.10 eV (9%) for 13 gaseous dimers and adducts, 0.31 eV (33%) for 9 gas reactions that each exchange two to four F for Cl (half of it from InF₃ alone) and 0.33 eV (35%) for 4 reactions that form gaseous acetylacetonates. In the first two groups its values mostly lie above the enthalpies. On r²SCAN+rVV10's structures the four shares were 4, 8, 50 and 52% in HSE06-D3(BJ); 11, 10, 39 and 46% in rev-vdW-DF2; 43, 42, 41 and 53% in RPBE; 4, 5, 35 and 24% in ωB97M-V.", "Energies are electronic ones, extrapolated to no smearing, with no zero-point, thermal or entropy terms and no spin–orbit coupling. They hold for this slab and coverage, and the slab's size wasn't varied for this case.", "These are differences between minima. No barrier was calculated, nor any decomposition of the ligands, and each gas is the one written molecule, though some would condense or form larger ones."], "doubts": ["Some of these results are doubtful; see the notes after them."], "values": [{"quantity": "energy to take up the last ligand from its acid", "definition": "[the surface with 1 acnac on its Zr atom and 1 F fewer] + Hacnac → [the surface with 2 acnac on its Zr atom and 2 F fewer] + HF", "eV": {"r²SCAN+rVV10": -0.47, "HSE06-D3(BJ)": -0.6, "rev-vdW-DF2": -0.35, "RPBE": 0.5, "ωB97M-V": -0.55}, "agreement": "The 4 methods with dispersion agree on the sign, and span 0.25 eV, or 53% of r²SCAN+rVV10's value. RPBE, without dispersion, has the opposite sign to r²SCAN+rVV10."}, {"quantity": "energy for the atom to leave with its ligands", "definition": "[the surface with 2 acnac on its Zr atom and 2 F fewer] → [the surface without its Zr atom and 4 F] + ZrF₂(acnac)₂", "eV": {"r²SCAN+rVV10": 3.99, "HSE06-D3(BJ)": 4.09, "rev-vdW-DF2": 3.24, "RPBE": 0.34, "ωB97M-V": 4.17}, "agreement": "The 4 methods with dispersion agree on the sign, and span 0.93 eV, or 23% of r²SCAN+rVV10's value. RPBE, without dispersion, has the same sign as r²SCAN+rVV10."}, {"quantity": "energy for the atom to leave as its plain halide", "definition": "[the starting surface] → [the surface without its Zr atom and 4 F] + ZrF₄", "eV": {"r²SCAN+rVV10": 2.66, "HSE06-D3(BJ)": 2.46, "rev-vdW-DF2": 2.09, "RPBE": 0.89, "ωB97M-V": 2.71}, "agreement": "The 4 methods with dispersion agree on the sign, and span 0.62 eV, or 23% of r²SCAN+rVV10's value. RPBE, without dispersion, has the same sign as r²SCAN+rVV10."}, {"quantity": "energy of the whole removal from this site", "definition": "[the starting surface] + 2 Hacnac → [the surface without its Zr atom and 4 F] + ZrF₂(acnac)₂ + 2 HF", "eV": {"r²SCAN+rVV10": 2.58, "HSE06-D3(BJ)": 2.36, "rev-vdW-DF2": 2.2, "RPBE": 1.52, "ωB97M-V": 2.51}, "agreement": "The 4 methods with dispersion agree on the sign, and span 0.38 eV, or 15% of r²SCAN+rVV10's value. RPBE, without dispersion, has the same sign as r²SCAN+rVV10."}], "notes": ["With 1 acnac, 1 of the surface's own O has changed site. That state's energy includes this, on which the methods can differ much.", "With 2 acnac, 1 of the surface's own O has changed site. That state's energy includes this, on which the methods can differ much."], "states": {"about": "All of these are r²SCAN+rVV10's, unless a key names another method. An atom's number is its place in the cell, and a bonded neighbour is any atom within about 1.3 times the sum of the covalent radii. A slab's gap and edges are those of the whole thin slab at its k-points, surface states and underside included, so they aren't the material's own. Where a molecule has no bound empty level, its LUMO is a state of its box. The dipole is the whole cell's, and is positive where its positive end is on top. Numbers differ from state to state. Positions are those of the reacting atom, its ligands and their bonded neighbours, or of the atoms around a vacancy, with the vacuum along +z.", "each": [{"state": "the starting surface", "formula": "Zr₃₆O₄₈F₄₈", "other_starts_relaxed_by_dft_lie_higher_by_eV": [0.19, 0.33, 0.33, 0.37, 0.37, 0.43, 0.43, 0.85], "bonded_neighbours_Å": {"Zr112": "F128 1.89, F131 1.89, F95 1.90, F124 2.22, F130 2.22, F127 2.24"}, "bonds_that_tie_it_to_the_surface_Å": {"Zr112": [2.22, 2.22, 2.24]}, "bader_charges_e": {"Zr112": 2.82}, "gap_eV": {"r²SCAN+rVV10": 4.6, "HSE06-D3(BJ)": 5.74}, "band_edges_from_the_vacuum_eV": {"r²SCAN+rVV10": {"highest_filled": -9.79, "lowest_empty": -5.18}, "HSE06-D3(BJ)": {"highest_filled": -10.65, "lowest_empty": -4.91}}, "dipole_e_Å": -0.2, "positions_Å": "F95 0.27 -3.77 18.82; Zr112 -0.48 -2.16 18.16; F124 -1.20 -0.70 16.65; F127 0.88 -2.41 16.40; F128 -1.99 -1.82 19.26; F130 -1.85 -3.40 16.92; F131 0.73 -0.84 18.77"}, {"state": "the surface with 1 acnac on its Zr atom and 1 F fewer", "formula": "Zr₃₆C₅H₈NO₄₉F₄₇", "other_starts_relaxed_by_dft_lie_higher_by_eV": [0.16, 0.18, 0.45, 0.94, 1.0, 1.53, 1.62, 1.62, 1.62], "bonded_neighbours_Å": {"Zr111": "F130 1.89, F126 2.10, F129 2.12, F123 2.19, O132 1.98, N138 2.18"}, "bonds_that_tie_it_to_the_surface_Å": {"Zr111": [2.1, 2.12, 2.19]}, "ligands'_bonds_to_metal_atoms_Å": ["acnac: O132–Zr111 1.98, N138–Zr111 2.18"], "rise_from_its_starting_place_Å": -0.13, "bader_charges_e": {"Zr111": 2.77, "O132": -1.22, "N138": -1.33, "sum over the ligands": -0.42}, "gap_eV": {"r²SCAN+rVV10": 3.03, "HSE06-D3(BJ)": 3.79}, "dipole_e_Å": 0.95}, {"state": "the surface with 2 acnac on its Zr atom and 2 F fewer", "formula": "Zr₃₆C₁₀H₁₆N₂O₅₀F₄₆", "other_starts_relaxed_by_dft_lie_higher_by_eV": [0.03, 0.03, 0.04, 0.04, 0.05, 1.53, 1.6, 1.61, 1.63], "bonded_neighbours_Å": {"Zr111": "O131 2.04, O146 2.05, F126 2.15, F123 2.17, F129 2.23, N152 2.20, N137 2.21"}, "bonds_that_tie_it_to_the_surface_Å": {"Zr111": [2.15, 2.17, 2.23]}, "ligands'_bonds_to_metal_atoms_Å": ["acnac: O131–Zr111 2.04, N137–Zr111 2.21", "acnac: O146–Zr111 2.05, N152–Zr111 2.20"], "rise_from_its_starting_place_Å": -0.11, "bader_charges_e": {"Zr111": 2.72, "O131": -1.24, "N137": -1.31, "O146": -1.23, "N152": -1.31, "sum over the ligands": -1.0}, "gap_eV": {"r²SCAN+rVV10": 2.7, "HSE06-D3(BJ)": 3.44}, "band_edges_from_the_vacuum_eV": {"r²SCAN+rVV10": {"highest_filled": -5.82, "lowest_empty": -3.12}, "HSE06-D3(BJ)": {"highest_filled": -6.28, "lowest_empty": -2.84}}, "dipole_e_Å": 1.35, "positions_Å": "Zr111 -0.27 -1.84 18.05; F123 -1.03 -0.57 16.47; F126 0.88 -2.45 16.34; F129 -1.65 -3.15 16.89; O131 -0.05 -3.64 18.97; C132 0.94 -4.49 18.91; C133 0.54 -5.93 18.95; C134 2.25 -4.08 18.86; C135 2.66 -2.72 18.93; C136 4.11 -2.44 19.17; N137 1.80 -1.74 18.81; H138 -0.13 -6.14 18.11; H139 1.41 -6.59 18.88; H140 -0.01 -6.14 19.86; H141 3.02 -4.84 18.84; H142 4.69 -2.92 18.38; H143 4.31 -1.38 19.17; H144 4.42 -2.89 20.11; H145 2.23 -0.82 18.90; O146 -0.17 0.03 18.89; C147 -1.04 1.00 18.98; C148 -0.47 2.37 19.04; C149 -2.40 0.77 19.02; C150 -2.98 -0.52 19.04; C151 -4.48 -0.60 19.13; N152 -2.27 -1.62 18.96; H153 0.27 2.42 19.84; H154 0.06 2.58 18.11; H155 -1.23 3.12 19.21; H156 -3.07 1.62 19.07; H157 -4.92 -0.14 18.24; H158 -4.82 -1.63 19.19; H159 -4.84 -0.04 19.99; H160 -2.84 -2.46 18.98"}, {"state": "Hacnac", "formula": "C₅H₉NO", "bonded_neighbours_Å": {"H1": "N8 1.02"}, "bader_charges_e": {"H1": 0.51, "O2": -1.21, "N8": -1.28}}, {"state": "HF", "formula": "HF", "bonded_neighbours_Å": {"H1": "F2 0.92"}, "bader_charges_e": {"H1": 0.72, "F2": -0.72}}, {"state": "the surface without its Zr atom and 4 F", "formula": "Zr₃₅O₄₈F₄₄", "other_starts_relaxed_by_dft_lie_higher_by_eV": [0.06, 0.09, 0.1, 0.12, 0.15, 1.17, 1.21, 1.3, 1.33, 1.37], "bonded_neighbours_Å": {"F123": "Zr105 1.89", "F126": "Zr111 1.89", "F121": "Zr102 1.89", "Zr105": "F123 1.89, F99 2.23, O92 2.12, O109 2.15, O89 2.19, O86 2.23, O79 2.25", "F124": "Zr106 1.90", "Zr112": "F127 1.88, F117 2.12, F100 2.24, F114 2.41, O85 2.06, O109 2.15, O89 2.16", "Zr106": "F124 1.90, F119 2.19, O88 2.11, O108 2.13, O85 2.16, O91 2.25, O80 2.30"}, "gap_eV": {"r²SCAN+rVV10": 4.55, "HSE06-D3(BJ)": 5.69}, "dipole_e_Å": 0.01, "positions_Å": "Zr105 8.45 9.46 14.56; Zr106 14.61 13.20 14.60; Zr112 11.37 10.92 15.24; F121 5.50 10.90 16.69; F123 8.24 9.57 16.44; F124 14.81 12.93 16.47; F126 4.81 7.33 17.01"}, {"state": "ZrF₂(acnac)₂", "formula": "ZrC₁₀H₁₆N₂O₂F₂", "other_starts_relaxed_by_dft_lie_higher_by_eV": [0.09], "bonded_neighbours_Å": {"Zr1": "F2 1.94, F3 1.94, O19 2.10, O4 2.10, N25 2.27, N10 2.27"}, "bader_charges_e": {"Zr1": 2.73, "F2": -0.73, "F3": -0.73, "O4": -1.26, "N10": -1.31, "O19": -1.26, "N25": -1.31}, "homo_lumo_gap_eV": {"r²SCAN+rVV10": 3.49, "HSE06-D3(BJ)": 4.27}, "positions_Å": "Zr1 11.48 9.71 7.71; F2 11.65 11.25 6.54; F3 11.16 8.37 6.34; O4 12.58 10.63 9.23; C5 13.75 10.62 9.77; C6 13.96 11.58 10.89; C7 14.76 9.79 9.34; C8 14.63 8.86 8.27; C9 15.83 8.03 7.94; N10 13.51 8.72 7.59; H11 13.77 12.60 10.54; H12 13.22 11.38 11.68; H13 14.96 11.53 11.31; H14 15.72 9.84 9.84; H15 16.67 8.67 7.69; H16 16.13 7.44 8.81; H17 15.63 7.35 7.11; H18 13.59 8.01 6.87; O19 10.56 8.56 9.19; C20 9.46 8.48 9.86; C21 9.39 7.35 10.84; C22 8.42 9.36 9.70; C23 8.43 10.44 8.78; C24 7.21 11.32 8.74; N25 9.45 10.69 8.00; H26 9.52 6.40 10.31; H27 10.21 7.43 11.55; H28 8.44 7.33 11.38; H29 7.53 9.23 10.30; H30 7.06 11.79 9.72; H31 7.30 12.10 7.99; H32 6.32 10.72 8.53; H33 9.30 11.51 7.41"}, {"state": "ZrF₄", "formula": "ZrF₄", "bonded_neighbours_Å": {"Zr1": "F5 1.90, F3 1.90, F2 1.90, F4 1.90"}, "bader_charges_e": {"Zr1": 2.75, "F5": -0.69}}]}, "notes_on_the_results": {"doubts": ["In the surface with 1 acnac on its Zr atom and 1 F fewer, 4 atoms that lay over 6 Å from the site have moved by over 0.9 Å, so its energy includes a wider rearrangement, and may depend on the cell.", "In the surface with 2 acnac on its Zr atom and 2 F fewer the ligands come within 2.7 Å of their periodic images, so its energy is that of a crowded layer.", "In the surface with 2 acnac on its Zr atom and 2 F fewer, 4 atoms that lay over 6 Å from the site have moved by over 0.9 Å, so its energy includes a wider rearrangement, and may depend on the cell."]}, "run_times": ["r²SCAN+rVV10 relaxation in our DFT code, with the learned potential PET-MAD choosing the steps, 50 runs (127 to 160 atoms): 41 to 299 s each on 16 vCPUs (AMD EPYC, AMD EPYC 9755, Intel Xeon).", "r²SCAN+rVV10 single point in our DFT code, with a search for lower electronic states, 50 runs (127 to 160 atoms): 79 to 919 s each on 16 vCPUs (AMD EPYC, AMD EPYC 9755, Intel Xeon, Intel Xeon 6975P-C).", "search for low forms with the learned potential PET-MAD and D3(BJ), 12 runs (127 to 160 atoms): 983 to 5,855 s each on 16 vCPUs (AMD EPYC, Intel Xeon).", "search for low forms with the learned potential PET-MAD and D3(BJ), 2 runs (132 atoms): 2,909 to 4,368 s each on 32 vCPUs (AMD EPYC, Intel Xeon).", "rev-vdW-DF2 single point in our DFT code, with a search for lower electronic states, 5 runs (127 to 160 atoms): 92 to 159 s each on 16 vCPUs (AMD EPYC 9755).", "RPBE single point in our DFT code, with a search for lower electronic states, 5 runs (127 to 160 atoms): 79 to 131 s each on 16 vCPUs (AMD EPYC 9755).", "HSE06-D3(BJ) single point in our DFT code, with a search for lower electronic states, 5 runs (127 to 160 atoms): 18 to 43 s each on one H100.", "ωB97M-V single point in our DFT code, with a search for lower electronic states, 5 runs (127 to 160 atoms): 46 to 58 s each on one H100.", "search for a molecule's low forms with the learned potential OrbMol-v2, 4 runs (2 to 33 atoms): 13 to 255 s each on 8 vCPUs (AMD EPYC, Intel Xeon).", "r²SCAN+rVV10 relaxation of a molecule in our DFT code, with the learned potential OrbMol-v2 choosing the steps, 5 runs (2 to 33 atoms): 12 to 141 s each on 16 vCPUs (AMD EPYC, Intel Xeon).", "r²SCAN+rVV10 single point of a molecule in our DFT code, with a search for lower electronic states, 3 runs (2 to 16 atoms): 32 to 53 s each on 8 vCPUs (AMD EPYC).", "rev-vdW-DF2 single point of a molecule in our DFT code, with a search for lower electronic states, 3 runs (2 to 16 atoms): 18 to 33 s each on 8 vCPUs (AMD EPYC).", "RPBE single point of a molecule in our DFT code, with a search for lower electronic states, 3 runs (2 to 16 atoms): 9 to 18 s each on 8 vCPUs (AMD EPYC).", "HSE06-D3(BJ) single point of a molecule in our DFT code, with a search for lower electronic states, 2 runs (5 to 16 atoms): 12 to 19 s each on one H200.", "ωB97M-V single point of a molecule in our DFT code, with a search for lower electronic states, 2 runs (5 to 16 atoms): 14 to 20 s each on one H200.", "HSE06-D3(BJ) single point of a molecule in our DFT code, with a search for lower electronic states (2 atoms): 19 s on 8 vCPUs (AMD EPYC).", "ωB97M-V single point of a molecule in our DFT code, with a search for lower electronic states (2 atoms): 66 s on 8 vCPUs (AMD EPYC).", "r²SCAN+rVV10 single point of a molecule in our DFT code, with a search for lower electronic states, 2 runs (33 atoms): 138 to 247 s each on 16 vCPUs (AMD EPYC, Intel Xeon).", "rev-vdW-DF2 single point of a molecule in our DFT code, with a search for lower electronic states (33 atoms): 84 s on 16 vCPUs (AMD EPYC 9755).", "RPBE single point of a molecule in our DFT code, with a search for lower electronic states (33 atoms): 52 s on 16 vCPUs (AMD EPYC 9755).", "HSE06-D3(BJ) single point of a molecule in our DFT code, with a search for lower electronic states (33 atoms): 13 s on one H100.", "ωB97M-V single point of a molecule in our DFT code, with a search for lower electronic states (33 atoms): 25 s on one H100."]}